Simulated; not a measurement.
{"formula": "RbCoIrS3", "space_group": "P2_1/m", "property": "Bader charges", "method": {"name": "r²SCAN, with Bader's analysis of the density", "program": "our DFT code", "known_error": "In our tests on over 100 crystals, our DFT code's and VASP's mean charges of an element differed by 0.01 e in the median, and by about 0.3 e at most, in perchlorates, where our DFT code's match a calculation with all the electrons."}, "notes": ["Sites are numbered by element in the order of the structure's list, and are given only where an element's atoms differ by 0.05 e or more.", "A Bader charge is not an oxidation state: in a salt it's usually smaller, and in an alloy it also counts how the atoms share the space.", "Our own script averages the atoms' charges, and gives any maximum of the density on a bond between two like atoms of a non-metal or metalloid to those atoms.", "The values leave out spin–orbit coupling.", "The remaining notes are on the crystal's structure and ground state.", "r²SCAN's large moments can open a gap in a chalcogenide or pnictide of Fe, Co or Ni that is really a metal, as FeSe is, though a real gap may also be over twice as wide.", "r²SCAN can choose the wrong magnetic order, or give one to a crystal that really has none."], "caution": "The crystal's structure or ground state is in some doubt; see the notes after the results.", "structure": {"cell": {"a": 8.271, "b": 3.659, "c": 9.37, "beta": 115.45}, "sites": [["Rb", "2e", 0.2399, 0.25, 0.2581], ["Co", "2e", 0.0854, 0.25, 0.6017], ["Ir", "2e", 0.6739, 0.25, 0.1537], ["S", "2e", 0.1341, 0.25, 0.8553], ["S", "2e", 0.523, 0.25, 0.8743], ["S", "2e", 0.7761, 0.25, 0.4417]], "relaxed_in": "r²SCAN", "starting_structure": "a calculated one from the Alexandria database"}, "values": {"mean_charges_e": {"Rb": 0.82, "Co": 0.76, "Ir": 0.56, "S": -0.71}, "charges_of_unlike_sites_e": {"S1": -0.77, "S2": -0.51, "S3": -0.87}, "mean_basin_volumes_Å3": {"Rb": 27.2, "Co": 11.3, "Ir": 15.8, "S": 24.4}}, "ground_state": {"method": "r²SCAN", "program": "our DFT code", "energy_above_hull_meV_per_atom": 20, "magnetic_order": "antiferromagnetic"}, "notes_on_the_results": {"notes": ["The remaining notes are on the crystal's structure and ground state.", "In its magnetic order, a distortion strains the crystal by up to 0.9% and shifts atoms by up to 0.07 Å, which is averaged out in the structure that is given."]}, "run_times": {"this_property": ["Our DFT code, r²SCAN single point with Bader charges (24 atoms, 96 k-points, spin-polarised): 2.6 min on 16 vCPUs (Intel Xeon)."]}}